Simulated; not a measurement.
{"formula": "CH6BeBr3P", "space_group": "Pc", "property": "relaxed structure and formation energy", "method": {"name": "r²SCAN+rVV10", "program": "dft", "known_error": "On molecular and organic crystals with hydrogen in our tests, none with a Hubbard U, it put 14 formation energies 0.1 eV per atom below their measured enthalpies, and made volumes 5% too small, on average. Its competing phases and elements may have used any of our builds. Put on one zero, their energies agreed within 0.13 meV per atom in nine of ten, but about one magnetic run in fifty ended in another state."}, "notes": ["The hull is built from a list of measured and predicted phases of these elements, in the same method. Most of those were relaxed by a learned potential and then loosely by DFT, which in a few left the potential's cell as it was.", "The formation energy leaves out zero-point energy, which matters with so much hydrogen.", "The groups are judged by their atoms' distances, and leave out bonds to metals.", "A label such as Be1 counts that element's sites, in the structure's order.", "Our list of phases has no other structure of this formula, so none was compared.", "The gap in r²SCAN+rVV10 is typically 20 to 30% too narrow, by our tests."], "caution": "Some of these results are doubtful; see the notes after them.", "values": {"formation_energy_eV_per_atom": -0.487, "energy_above_hull_meV_per_atom": 0, "cohesive_energy_eV_per_atom": 3.29, "band_gap_eV": 5.12, "gap_is_direct": false, "least_direct_gap_eV": 5.16, "density_g_per_cm3": 2.62, "volume_Å3_per_atom": 15.71, "magnetic_order": "none", "covalent_groups_of_non_metals_per_formula_unit": {"CH6P": 1}, "dimensions_of_bonding": 1, "is_polar": true, "nearest_neighbours_Å": {"C–H": 1.09, "P–H": 1.39, "Be–Br": 2.13}, "neighbours": {"Be1 and Be2": "4 Br at 2.13 to 2.28 Å [BeBr₄ tetrahedron, angles 104 to 116°]", "C1 and C2": "3 H at 1.09 Å and 1 P at 1.78 to 1.79 Å", "P1 and P2": "3 H at 1.39 to 1.40 Å and 1 C at 1.78 to 1.79 Å", "H1, H4, H5, H8, H9 and H12": "1 C at 1.09 Å", "H2, H3, H6, H7, H10 and H11": "1 P at 1.39 to 1.40 Å", "Br1 and Br3": "2 Be at 2.24 to 2.28 Å (117 to 121° apart)", "Br2, Br4, Br5 and Br6": "1 Be at 2.13 to 2.17 Å"}, "shortest_distances_of_other_pairs_Å": {"Be–Be": 3.83}, "lowest_mixture_of_other_formulas": [{"formula": "PH4Br", "space_group": "P4/nmm", "share_of_atoms": 0.375, "formation_energy_eV_per_atom": -0.229, "structure_is_from": "the Materials Project"}, {"formula": "C4H12PBr", "space_group": "P6_3mc", "share_of_atoms": 0.375, "formation_energy_eV_per_atom": -0.288}, {"formula": "BeBr2", "space_group": "Ibam", "share_of_atoms": 0.25, "formation_energy_eV_per_atom": -1.137, "structure_is_from": "the Materials Project"}], "energy_above_that_mixture_meV_per_atom": -9}, "structure": {"cell": {"a": 7.933, "b": 5.797, "c": 17.524, "beta": 110.64}, "sites": [["Be", "2a", 0, 0.2302, 0], ["Be", "2a", 0.2414, 0.2588, 0.6447], ["C", "2a", 0.4686, 0.0685, 0.3614], ["C", "2a", 0.748, 0.4429, 0.1611], ["P", "2a", 0.4898, 0.0557, 0.4659], ["P", "2a", 0.7446, 0.4717, 0.2622], ["H", "2a", 0.3358, -0.0058, 0.8237], ["H", "2a", 0.388, 0.2311, 0.4834], ["H", "2a", 0.4309, 0.1538, 0.9867], ["H", "2a", 0.4831, 0.2479, 0.3464], ["H", "2a", 0.5721, 0.0387, 0.8518], ["H", "2a", 0.5692, 0.496, 0.2628], ["H", "2a", 0.6692, 0.0874, 0.5168], ["H", "2a", 0.768, 0.3879, 0.6388], ["H", "2a", 0.6203, 0.3703, 0.1219], ["H", "2a", 0.8191, 0.2753, 0.3089], ["H", "2a", 0.8478, 0.3394, 0.8034], ["H", "2a", 0.8592, 0.3305, 0.1628], ["Br", "2a", 0.0087, 0.0112, 0.6021], ["Br", "2a", 0.0346, 0.0371, 0.9021], ["Br", "2a", 0.2297, 0.4798, 0.0459], ["Br", "2a", 0.2231, 0.4314, 0.7486], ["Br", "2a", 0.4886, 0.0685, 0.6641], ["Br", "2a", 0.7495, 0.42, 0.9617]], "relaxed_in": "r²SCAN+rVV10", "before_relaxation": {"source": "a calculated one from the Alexandria database", "space_group": "Pc", "cell": {"a": 8.372, "b": 6.039, "c": 18.645, "beta": 113.55}, "sites": [["Be", "2a", 0, 0.2174, 0], ["Be", "2a", 0.2454, 0.2704, 0.6346], ["C", "2a", 0.4434, 0.0697, 0.3668], ["C", "2a", 0.7791, 0.3948, 0.1907], ["P", "2a", 0.4809, 0.0736, 0.4685], ["P", "2a", 0.75, 0.4626, 0.2784], ["H", "2a", 0.3171, 0.0088, 0.8335], ["H", "2a", 0.3775, 0.2374, 0.4828], ["H", "2a", 0.4412, 0.1292, 0.9942], ["H", "2a", 0.4417, 0.2408, 0.3467], ["H", "2a", 0.5469, 0.0267, 0.8595], ["H", "2a", 0.5719, 0.477, 0.2658], ["H", "2a", 0.6566, 0.1232, 0.5149], ["H", "2a", 0.7118, 0.4808, 0.6461], ["H", "2a", 0.7232, 0.2305, 0.1708], ["H", "2a", 0.8281, 0.2958, 0.335], ["H", "2a", 0.8334, 0.336, 0.8118], ["H", "2a", 0.919, 0.3959, 0.2032], ["Br", "2a", 0.023, 0.0262, 0.595], ["Br", "2a", 0.0317, 0.0512, 0.9031], ["Br", "2a", 0.2199, 0.4693, 0.0423], ["Br", "2a", 0.2439, 0.4292, 0.7374], ["Br", "2a", 0.4911, 0.1064, 0.6562], ["Br", "2a", 0.7513, 0.3829, 0.9671]]}}, "notes_on_the_results": {"notes": ["DFT reaches this structure both by itself and after a learned potential has taken the relaxation's first steps. No distortion of lower symmetry was looked for, except any that an order of spins or orbitals brings, so the crystal may be unstable against one.", "The crystal's relaxation moved far from the starting structure.", "Through its 4 Br, each Be shares corners with 2 Be (Be–Br–Be 117 to 121°). That count leaves out C and P.", "The strongest bonds, judged by their lengths, form chains and separate CH₆P groups, and the shortest contact between those is H–H at 2.32 Å. That joins two of one kind of part, and not parts of different kinds. Between atoms other than H it is P–Br at 3.42 Å.", "The formation energy is relative to hcp Be, graphite, black P (measured enthalpies usually start from red P or else from white P, which lies higher), H₂ molecules and solid Br₂.", "No moments survive from a start with parallel spins.", "The band gap is indirect, from the zone-boundary point k = (0.5, 0.5, 0) to Γ. The least direct gap lies at Γ. Here k is in the reciprocal axes of the conventional cell."]}, "run_times": {"relaxation_and_ground_state": ["The learned potential PET-MAD, first guess at the structure, which DFT may not use (48 atoms): 19 s on 4 vCPUs (Intel Xeon).", "r²SCAN+rVV10 single point, 2 runs (48 atoms, 12 k-points, spin-polarised): 16 to 17 s each on 16 vCPUs (AMD EPYC).", "r²SCAN+rVV10 relaxation, 4 runs (48 atoms): from 9 s (8 k-points, 2 steps) to 68 s (60 k-points, 2 steps) on 16 vCPUs, summing to 2.2 min.", "r²SCAN+rVV10 single point with band energies, 2 runs (48 atoms, 12 k-points): 15 s (bands at 21 k-points) and 24 s (bands at 41 k-points) on 16 vCPUs (AMD EPYC).", "Together these used 56 vCPU-minutes."]}}